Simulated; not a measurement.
{"formula": "ScHf2Ni4Ge2Si2", "space_group": "Immm", "property": "plasma frequency and Fermi velocity", "method": {"name": "r²SCAN", "program": "The DFT code and BoltzTraP2 26.3.1", "known_error": "In our tests on 28 metals, its plasma frequencies missed the measured ones by 13% in the median and were mostly too high, most of all in the magnets Fe and FeSn, at 1.7 and 2.6 times the measured."}, "notes": ["BoltzTraP2 interpolated the bands from 560 irreducible k-points. The sums over the Fermi surface are at 300 K, without spin–orbit coupling. The plasma frequency is Drude's, unscreened. All electrons are taken to have one mean free path λ, which isn't calculated. Correlations that make electrons heavier are left out."], "values": {"plasma_frequency_eV": 2.47, "rms_fermi_velocity_1e5_m_per_s": 2.29, "resistivity_times_mean_free_path_1e-16_ohm_m2": 23.8, "lowest_plasma_frequency_eV": 1.77, "highest_plasma_frequency_eV": 2.92, "resistivity_times_mean_free_path_along_best_axis_1e-16_ohm_m2": 17.1, "resistivity_times_mean_free_path_along_worst_axis_1e-16_ohm_m2": 31.2}, "structure": {"cell": {"a": 3.841, "b": 6.419, "c": 12.785}, "sites": [["Sc", "2a", 0, 0, 0], ["Hf", "4j", 0.5, 0, 0.3714], ["Ni", "8l", 0, 0.3005, 0.3184], ["Ge", "4h", 0, 0.2005, 0.5], ["Si", "4i", 0, 0, 0.2147]], "relaxed_in": "r²SCAN", "starting_structure": "a calculated one from the Open Quantum Materials Database"}, "ground_state": {"method": "r²SCAN", "program": "dft", "energy_above_hull_meV_per_atom": 0, "magnetic_order": "none"}, "notes_on_the_results": {"notes": ["The plasma frequency is 2.92 eV along b, 2.59 along a and 1.77 along c, with a root mean square of 2.47. On their own k-mesh, these sums have 0.64 states per eV and atom at the Fermi level.", "The resistivity times λ is 17.1 × 10⁻¹⁶ Ω m² along b, 28.2 along a and 31.2 along c, with a harmonic mean of 23.8."]}, "run_times": {"this_property": ["r²SCAN single point with band energies, 5 runs (11 atoms, 288 k-points): from 10 s (bands at 93 k-points) to 24 s (bands at 320 k-points) on 16 vCPUs (AMD EPYC), summing to 90 s.", "BoltzTraP2, band interpolation and Boltzmann transport, 3 runs (11 atoms, 6 bands): from 4 s (93 irreducible k-points) to 4 s (560 irreducible k-points) on 4 vCPUs (Intel Xeon), summing to 12 s.", "Together these used 25 vCPU-minutes."]}}